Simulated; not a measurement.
{"formula": "Ca2Ir2Zn", "space_group": "C2/c", "property": "magnetic ground state among collinear orders", "method": {"name": "r²SCAN", "program": "dft", "known_error": "On metals with no moment on V to Ni or in an f shell in our tests, it told rightly whether a magnet has a net moment or is an antiferromagnet in 4 of 7, gave moments to 7 of 18 that have no magnetic order, and made weak magnets' moments several times too large. Its competing phases and elements may have used any of our builds. Put on one zero, their energies agreed within 0.13 meV per atom in nine of ten, but about one magnetic run in fifty ended in another state."}, "notes": ["The moments are spins alone, and a site's is that within a sphere whose radius is about 0.4 of its atom's shortest bond.", "The values with spin–orbit coupling rest on a further run, with no atom moved and the spins started along c. All the others leave it out.", "The polarisation is averaged over about 0.1 eV.", "The magnetic orders were compared without spin–orbit coupling, which is strong on Ir, and can change which is lowest."], "caution": "Some of these results are doubtful; see the notes after them.", "structure": {"cell": {"a": 9.359, "b": 5.636, "c": 7.993, "beta": 102.42}, "sites": [["Ca", "8f", 0.1508, 0.1369, 0.1503], ["Ir", "8f", 0.1346, 0.361, 0.5074], ["Zn", "4e", 0, 0.6044, 0.25]], "relaxed_in": "r²SCAN", "starting_structure": "a calculated one from the Alexandria database"}, "values": {"magnetic_order": "ferromagnetic", "kind_of_order_is_decided_in_this_method": false, "net_moment_μB_per_formula_unit": 0.6, "magnetisation_T": 0.068, "site_moments_μB": {"Ir": 0.31}, "spin_polarisation_at_fermi_level_percent": 5, "with_spin_orbit": {"sizes_of_spin_moments_μB": {"Ir": 0.21}, "net_spin_moment_μB_per_formula_unit": 0.43}, "without_it_on_the_same_k_points": {"sizes_of_spin_moments_μB": {"Ir": 0.3}, "net_spin_moment_μB_per_formula_unit": 0.58}, "list_of_orders": [{"order": "parallel spins", "energy_meV_per_magnetic_atom": 0}, {"order": "spins opposed in all of the Ir–Ir pairs at 4.29 Å", "energy_meV_per_magnetic_atom": 3.8}, {"order": "no moments", "energy_meV_per_magnetic_atom": 17.5}]}, "ground_state": {"method": "r²SCAN", "program": "dft", "energy_above_hull_meV_per_atom": 68}, "notes_on_the_results": {"notes": ["By their coarse meshes of k-points, the list's energies can be several meV off.", "Another structure of this formula, one from OQMD in space group Immm, lies 45 meV per atom below the crystal.", "The magnetic order is undecided, since the lowest states are too close to rank with confidence. One of them has opposed spins and no net moment, and the values are for another. DFT often gives a metal weak moments that the real one lacks, so this one's may not be real.", "This is the lowest state found from 11 collinear starts. The list's distances and energies, per Ir, are from rougher runs with fewer k-points, on the structure relaxed from parallel spins. With the full k-points, and relaxed only where that promised a gain, the best other state lies 3.2 meV per Ir higher."]}}